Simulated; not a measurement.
{"formula": "Mg3B7O13S", "space_group": "I-4c2", "property": "lattice thermal conductivity", "of": {"temperature_K": 300}, "method": {"name": "harmonic phonons by finite displacements in r²SCAN", "program": "Our DFT code for the forces and phonopy 4.13 for the interpolation, with our own scripts for the force constants and sums", "known_error": "In our tests of r²SCAN, 11 of 136 crystals with a measured structure had an imaginary mode, and in 7 crystals whose lowest mode was at 20i to 73i cm⁻¹, VASP's lay within 9 cm⁻¹ of it."}, "notes": ["The remaining notes are on the crystal's structure and ground state.", "Where the moments lie on non-metals, the gap in r²SCAN can be far narrower than a hybrid functional's.", "r²SCAN can choose the wrong magnetic order, or give one to a crystal that really has none."], "caution": "Some of these results are doubtful; see the notes after them.", "structure": {"cell": {"a": 8.525, "c": 12.045}, "sites": [["Mg", "4b", 0, 0, 0], ["Mg", "8e", 0.2205, 0.2205, 0.25], ["B", "4c", 0, 0.5, 0.25], ["B", "8h", 0.249, 0.749, 0], ["B", "16i", 0.0018, 0.339, 0.9197], ["O", "4d", 0, 0.5, 0], ["O", "16i", 0.0798, 0.3818, 0.8187], ["O", "16i", 0.0839, 0.2212, 0.9804], ["O", "16i", 0.1591, 0.2996, 0.4021], ["S", "4a", 0, 0, 0.25]], "relaxed_in": "r²SCAN", "starting_structure": "a calculated one from the Open Quantum Materials Database"}, "values": {"conductivity_W_per_m_K": null}, "ground_state": {"method": "r²SCAN", "program": "our DFT code", "energy_above_hull_meV_per_atom": 43, "magnetic_order": "ferromagnetic", "kind_of_order_is_decided_in_this_method": false}, "notes_on_the_results": {"notes": ["No conductivity was calculated, since the Boltzmann equation needs every phonon to be real.", "There are imaginary modes at 3 of the 4 wavevectors that were calculated. The lowest calculated mode is 98i cm⁻¹ at Γ. It has 63% of its kinetic energy on Mg and 34% on S, and moves the atoms mostly along c. Mg moves furthest. So the crystal would distort at 0 K, unless zero-point motion prevents it. Heat can make such a structure stable, which harmonic phonons can't show.", "The remaining notes are on the crystal's structure and ground state.", "The crystal's relaxation began in space group F-43c with 48 atoms in the primitive cell, and didn't keep that symmetry.", "The magnetic order is undecided, since the lowest states are too close to rank with confidence.", "The gap depends on the order: in r²SCAN and on the same k-points, another state, with opposed spins and no net moment, has a gap that is 0.10 eV wider."]}, "run_times": {"this_property": ["Our DFT code, r²SCAN single point, 172 runs (spin-polarised): from 17 s (48 atoms, 4×4×4 k-mesh) to 6.3 min (96 atoms, 32 k-points) on 16 vCPUs, summing to 6.3 h.", "Our DFT code, PBEsol single point, 3 runs (spin-polarised): from 39 s (48 atoms, 5×5×5 k-mesh) to 74 s (96 atoms, 75 k-points) on 16 vCPUs (Intel Xeon), summing to 2.6 min.", "Our DFT code, PBEsol relaxation (96 atoms, 36 k-points, spin-polarised, 5 steps): 90 s on 16 vCPUs (Intel Xeon).", "Our DFT code, PBEsol single point with band energies, 3 runs (48 atoms, 5×5×5 k-mesh, spin-polarised): from 24 s (bands at 7 k-points) to 92 s (bands at 60 k-points) on 16 vCPUs, summing to 2.7 min.", "Our DFT code, PBEsol DFPT permittivity and Born charges with their ground state (48 atoms, 5×5×5 k-mesh, further k-points of its own for the field's response, spin-polarised): 3.2 min on 16 vCPUs (Intel Xeon).", "phonopy, phonon spectrum and thermal properties from given force constants (48 atoms): 18 s on 4 vCPUs (AMD EPYC).", "phonopy, phonon density of states from given force constants (48 atoms): 8 s on 4 vCPUs (AMD EPYC).", "Together these used 104 vCPU-hours."]}}